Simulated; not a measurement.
{"formula": "Ba2SnSb2", "space_group": "Cmc2_1", "property": "electronic permittivity and Born charges", "method": {"name": "HSE06 perturbation theory, with the ions held, on the structure from r²SCAN+rVV10", "program": "dft", "known_error": "In our tests of HSE06 on 19 crystals without moments, the electronic permittivity was typically 2% from the measured one, and at worst 35% too low."}, "notes": ["The structure's stability wasn't tested in HSE06.", "The values leave out spin–orbit coupling."], "caution": "Some of these results are doubtful; see the notes after them.", "structure": {"cell": {"a": 4.597, "b": 22.332, "c": 7.39}, "sites": [["Ba", "4a", 0, 0.033, 0], ["Ba", "4a", 0, 0.1961, 0.3163], ["Sn", "4a", 0, 0.3924, 0.2031], ["Sb", "4a", 0, 0.1843, 0.7979], ["Sb", "4a", 0, 0.4197, 0.8265]], "relaxed_in": "r²SCAN+rVV10", "starting_structure": "a calculated one from the Alexandria database"}, "values": {"electronic_permittivity": null, "refractive_index": null, "principal_refractive_indices": null, "birefringence": null, "reflectance_below_the_gap": null, "electronic_polarisability_Å3_per_formula_unit": null, "electronic_permittivity_tensor": null, "born_charges_e": null}, "ground_state": {"method": "r²SCAN+rVV10", "program": "dft", "energy_above_hull_meV_per_atom": 3, "magnetic_order": "none"}, "notes_on_the_results": {"notes": ["Those differ slightly, which adds to the error of any difference between the runs, and can by itself fail a check.", "The numbers that follow are only as calculated, and are too unsure to count as results. The response to a field didn't converge with the k-points of our usual mesh, and no finer one was run.", "Electronic permittivity ε∞, with the ions held: 12.30 along a, 10.41 along b and 10.30 along c, with a mean of 11.00. Well below the gap and above the vibrations, the mean gives a refractive index of 3.317, and the birefringence is 0.298.", "Born charges in e, as means over directions: Ba1 +2.86 (principal values +2.55, +2.67 and +3.34), Ba2 +2.45 (principal values +1.80, +2.17 and +3.40), Sn +0.72 (principal values −0.51, +1.09 and +1.57), Sb1 −2.80 (principal values −3.40, −2.80 and −2.21), Sb2 −3.23 (principal values −3.91, −3.20 and −2.57).", "Where the gap without exact exchange is narrow or closed, as it is here, HSE06's electronic permittivity can be far off.", "The remaining notes are on the crystal's structure and ground state.", "In r²SCAN+rVV10, a gap as narrow as this crystal's is often half the real one, or less."]}, "run_times": {"this_property": ["HSE06 single point (10 atoms, 20 k-points): 20 s on 16 vCPUs (AMD EPYC).", "HSE06 DFPT permittivity and Born charges with their ground state (10 atoms, 20 k-points): 10 min on 32 vCPUs (Intel Xeon).", "r²SCAN DFPT permittivity and Born charges with their ground state (10 atoms, 20 k-points): 67 s on 16 vCPUs (AMD EPYC).", "r²SCAN DFPT permittivity and Born charges with their ground state (10 atoms, 135 k-points, 600-point k-mesh for the density and further k-points of its own for the field's response): 6.0 min on 16 vCPUs (Intel Xeon).", "Together these used 7.3 vCPU-hours."]}}